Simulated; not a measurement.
{"molecule": "AsMe2(NHtBu)", "what": "How (tert-butylamino)dimethylarsine ionises, takes up an electron and breaks into ions, in the gas", "formula": "C6H16AsN", "ligands": {"Me": "methyl", "NHtBu": "tert-butylamido"}, "about": "Each species is calculated as one molecule in vacuum, in its lowest form found. Molecules are chosen to fill series, and some have never been made.", "series": ["The ions of MMe2(NHtBu), in the gas", "The ions of As(NHtBu)X2, in the gas", "The ions of AsMe2X, in the gas", "Ions by the loss of Me from MMe2(NHtBu), in the gas", "Ions by the loss of X from As(NHtBu)X2, in the gas", "Ions by the loss of Me from AsMe2X, in the gas", "Ions by the loss of NHtBu from MMe2(NHtBu), in the gas", "Ions by the loss of NHtBu from As(NHtBu)X2, in the gas", "Ions by the loss of X from AsMe2X, in the gas"], "method": {"program": "PySCF 2.15.1, with density fitting. Our own code converges most of its orbitals, by direct minimisation, moves the atoms, and does some of its sums in a faster order.", "structures": "Relaxed in ωB97X-D3(BJ) and def2-TZVP (def2-SVP on C and H past 12 atoms), with core potentials beyond Kr, and with diffuse s and p functions for an anion. Differences of its forces gave the harmonic vibrations. Hirshfeld's charges and spins rest on spherical, spin-restricted Hartree–Fock atoms in their ground configurations, with fractional fillings.", "search": "A neutral's shapes, conformers and spins were searched with the learned potential OrbMol-v2, and then with DFT. Each ion was relaxed in its likely spins, first in def2-SVP, from the neutral's structure, from forms that the potential proposed and, with up to 8 atoms, from stretched and bent ones. It's the lowest form that any start reached, even if its bonds changed. Other isomers weren't searched for, and may lie lower.", "energies": "Differences of single points on those structures, with all electrons and scalar relativity (X2C), in x2c-TZVPPall with diffuse s, p and d functions (on H, x2c-TZVPall with a diffuse s). Each electronic state is the lowest found in ωB97X-D3(BJ), and the other methods start from it. Open shells are unrestricted, and so is a singlet where that was found to lower it. The main method is ωB97M-V, whose VV10 term is added after convergence, and B2GP-PLYP is a double hybrid. Each species has the spin that is lowest in ωB97M-V, unless all three other functionals put another lower. PBE0, and r²SCAN more so, tend to spread a hole or an extra electron too widely, which makes such ions too stable. An anion counts only if it holds its electron, in ωB97M-V and at its own structure, since the energy of one that doesn't depends on the basis.", "CCSD(T)": "On BHandHLYP's determinant of the same state, in x2c-QZVPPall with diffuse s to f functions (on H, x2c-TZVPPall with diffuse s and p). The empty orbitals are cut to the natural ones with fillings over about 10⁻⁴, and MP2 adds the rest. The valence is correlated, with the outer core of groups 1 to 12 and the filled d shell of groups 13 and 14. It isn't extrapolated to a complete basis.", "shared_terms": "Every method's value includes the same spin–orbit shift, from two-component X2C with Boettger's screening, in a split-valence basis, with 30% exact and 70% non-collinear Slater exchange, whose spin part is scaled where a transition metal's spin would otherwise change. In tests that scaling itself lowered a state by up to 0.14 eV (2% of an ionisation energy), and which states had it isn't recorded. The shift can also miss much of a degenerate level's lowering, which matters most in small radicals of heavy metals. Adiabatic values and thresholds are for 0 K, with the same unscaled zero-point energies. Vertical ones have none. An affinity is positive where the anion lies below the neutral.", "neutrals_whose_search_was_refined_in_PBE0-D3(BJ)_in_dft": ["AsMe2(NHtBu)", "CH3", "AsMe2", "NHtBu"]}, "checks_against_measurements": ["On 58 measured vertical ionisation energies of main-group molecules (all closed-shell, and mostly halides, hydrides and organics), ωB97M-V is off by a mean of 0.14 eV (1.3%), which passes the limit of 3% that was set beforehand, as do its trends. It had no case like this one, so this counts as unchecked.", "On 34 measured adiabatic ionisation energies of main-group molecules (mostly small hydrides, halides and alkyls, and none of Ga, In, Sn or Zn), ωB97M-V is off by a mean of 0.16 eV (1.6%), which passes the limit of 3% that was set beforehand, as do its trends. It had no case like this one, so this counts as unchecked.", "On 16 measured thresholds of dissociative ionisation (of halomethanes, three hydrides and three carbonyls), ωB97M-V is off by a mean of 0.25 eV (2.1%), which passes the limit of 3% that was set beforehand, as do its trends. It had no case like this one, so this counts as unchecked.", "Vertical affinities and the other thresholds have no check of their own."], "check_of_the_search": "120 of these molecules, of up to 25 atoms, were drawn at random and calculated again from other starts, with twice the search. Of 63 main-group ones, 59 kept their ionisation energies and adiabatic affinity within 0.05 eV (about 0.5% of an ionisation energy), and in 1 a value changed by over 0.2 eV or only one search found the ion. Of 57 with a transition metal, 54 kept their ionisation energies and adiabatic affinity within 0.05 eV (about 0.5% of an ionisation energy), and in none a value changed by over 0.2 eV or only one search found the ion.", "check_in_a_second_code": "Psi4 1.11 repeated ωB97M-V's single points for 56 small molecules drawn at random, from its own first guess and with no search for the electronic state. Of 99 adiabatic ionisation energies and affinities, 88 agree within 0.02 eV (about 0.2% of an ionisation energy, or 1% of an affinity), and 9 differ by over 0.1 eV. In 8 of those Psi4's total energies are the higher, as they would be if it stopped in a higher state. The median difference is 0.3 meV. ", "ionisation": {"vertical_ionisation_energy": {"eV": {"ωB97M-V": 8.33, "PBE0-D3(BJ)": 8.12, "r²SCAN-D4": 8.01, "B2GP-PLYP-D3(BJ)": 8.34, "CCSD(T)": 8.43}, "agreement": "They agree on its sign, and span 0.42 eV (5% of ωB97M-V's).", "of_which_eV": {"spin–orbit": 0.0}}, "adiabatic_ionisation_energy": {"eV": {"ωB97M-V": 7.44, "PBE0-D3(BJ)": 7.25, "r²SCAN-D4": 7.19, "B2GP-PLYP-D3(BJ)": 7.36, "CCSD(T)": 7.49}, "agreement": "They agree on its sign, and span 0.30 eV (4% of ωB97M-V's).", "of_which_eV": {"zero-point": 0.02, "spin–orbit": 0.0}}, "the_ion's_relaxation_from_the_neutral's_structure_in_ωB97M-V_eV": -0.92, "the_orbital_that_is_emptied_in_ωB97M-V": {"percent_on": {"N 2p": 68, "C 2p": 16, "As 4p": 6}, "rms_radius_Å": 1.7, "without_that_electron_it_is_a": "doublet"}}, "attachment": {"notes": ["At the neutral's structure, AsMe2(NHtBu)⁻ isn't bound in these calculations, so no vertical affinity is given.", "No form of AsMe2(NHtBu)⁻ was found that holds its electron and lies less than 1 eV above AsMe2(NHtBu), in ωB97X-D3(BJ) and without zero-point energy."]}, "breaking": {"a_threshold_is": "The least energy that an electron has to bring, for two parts at rest in their lowest forms. An ion can appear later than that, since no barrier or rate of breaking is calculated, and attachment happens only at the molecule's resonances, which aren't calculated either. A negative threshold means that the step gives out energy. To break a bond into neutrals or an ion pair, an electron usually has to excite the molecule first, which can take several eV more than the energy given. Only the breaks that are listed were calculated, and another, such as one within a ligand or the loss of H2 or HX, may need less.", "breaks": [{"parts": [{"species": "AsMe(NHtBu)", "name": "(tert-butylamido)(methyl)arsenic", "spins": {"AsMe(NHtBu)": "doublet", "AsMe(NHtBu)⁺": "singlet", "AsMe(NHtBu)⁻": "singlet"}, "in_ωB97M-V_eV": {"adiabatic ionisation energy": 6.31, "adiabatic electron affinity": 0.66}}, {"species": "CH3", "name": "methyl radical", "spins": {"CH3": "doublet", "CH3⁺": "singlet", "CH3⁻": "singlet"}, "in_ωB97M-V_eV": {"adiabatic ionisation energy": 9.74, "adiabatic electron affinity": 0.05}}], "thresholds": [{"bond dissociation energy at 0 K": "AsMe2(NHtBu) → AsMe(NHtBu) + CH3", "eV": {"ωB97M-V": 2.61, "PBE0-D3(BJ)": 2.53, "r²SCAN-D4": 2.35, "B2GP-PLYP-D3(BJ)": 2.53, "CCSD(T)": 2.62}, "agreement": "They agree on its sign, and span 0.27 eV (10% of ωB97M-V's).", "of_which_eV": {"zero-point": -0.22, "spin–orbit": 0.0}}, {"dissociative ionisation": "e⁻ + AsMe2(NHtBu) → AsMe(NHtBu)⁺ + CH3 + 2 e⁻", "eV": {"ωB97M-V": 8.92, "PBE0-D3(BJ)": 8.86, "r²SCAN-D4": 8.69, "B2GP-PLYP-D3(BJ)": 8.77, "CCSD(T)": 8.9}, "agreement": "They agree on its sign, and span 0.23 eV (3% of ωB97M-V's).", "of_which_eV": {"zero-point": -0.19, "spin–orbit": 0.0}, "dissociation_energy_of_AsMe2(NHtBu)⁺_into_these_in_ωB97M-V_eV": 1.48}, {"dissociative ionisation": "e⁻ + AsMe2(NHtBu) → AsMe(NHtBu) + CH3⁺ + 2 e⁻", "eV": {"ωB97M-V": 12.34, "PBE0-D3(BJ)": 12.52, "r²SCAN-D4": 12.5, "B2GP-PLYP-D3(BJ)": 12.3, "CCSD(T)": 12.42}, "agreement": "They agree on its sign, and span 0.22 eV (2% of ωB97M-V's).", "of_which_eV": {"zero-point": -0.18, "spin–orbit": 0.0}, "dissociation_energy_of_AsMe2(NHtBu)⁺_into_these_in_ωB97M-V_eV": 4.9}, {"dissociative attachment": "e⁻ + AsMe2(NHtBu) → AsMe(NHtBu)⁻ + CH3", "eV": {"ωB97M-V": 1.95, "PBE0-D3(BJ)": 1.95, "r²SCAN-D4": 1.76, "B2GP-PLYP-D3(BJ)": 1.92, "CCSD(T)": 1.87}, "agreement": "They agree on its sign, and span 0.19 eV (10% of ωB97M-V's).", "of_which_eV": {"zero-point": -0.26, "spin–orbit": 0.0}}, {"dissociative attachment": "e⁻ + AsMe2(NHtBu) → AsMe(NHtBu) + CH3⁻", "eV": {"ωB97M-V": 2.56, "PBE0-D3(BJ)": 2.61, "r²SCAN-D4": 2.48, "B2GP-PLYP-D3(BJ)": 2.57, "CCSD(T)": 2.56}, "agreement": "They agree on its sign, and span 0.13 eV (5% of ωB97M-V's).", "of_which_eV": {"zero-point": -0.25, "spin–orbit": 0.0}}, {"ion pair": "e⁻ + AsMe2(NHtBu) → AsMe(NHtBu)⁺ + CH3⁻ + e⁻", "eV": {"ωB97M-V": 8.87, "PBE0-D3(BJ)": 8.93, "r²SCAN-D4": 8.82, "B2GP-PLYP-D3(BJ)": 8.82, "CCSD(T)": 8.85}, "agreement": "They agree on its sign, and span 0.11 eV (1% of ωB97M-V's).", "of_which_eV": {"zero-point": -0.22, "spin–orbit": 0.0}}]}, {"parts": [{"species": "AsMe2", "name": "dimethylarsenic", "spins": {"AsMe2": "doublet", "AsMe2⁺": "singlet", "AsMe2⁻": "singlet"}, "in_ωB97M-V_eV": {"adiabatic ionisation energy": 7.77, "adiabatic electron affinity": 0.64}}, {"species": "NHtBu", "name": "tert-butylaminyl radical", "spins": {"NHtBu": "doublet", "NHtBu⁺": "singlet", "NHtBu⁻": "singlet"}, "in_ωB97M-V_eV": {"adiabatic ionisation energy, to NHtBu⁺ (rearranged)": 4.91, "adiabatic electron affinity": 0.74}, "notes": ["NHtBu⁺ has 1 stretched or broken C–C bond (2.46 Å) and 1 new C–N contact at a bonding distance (1.47 Å).", "In the search's def2-SVP, the lowest form with the neutral's bonds is a triplet 4.4 eV higher, which may not be a minimum."]}], "thresholds": [{"bond dissociation energy at 0 K": "AsMe2(NHtBu) → AsMe2 + NHtBu", "eV": {"ωB97M-V": 2.71, "PBE0-D3(BJ)": 2.61, "r²SCAN-D4": 2.47, "B2GP-PLYP-D3(BJ)": 2.72, "CCSD(T)": 2.77}, "agreement": "They agree on its sign, and span 0.30 eV (11% of ωB97M-V's).", "of_which_eV": {"zero-point": -0.15, "spin–orbit": 0.0}}, {"dissociative ionisation": "e⁻ + AsMe2(NHtBu) → AsMe2⁺ + NHtBu + 2 e⁻", "eV": {"ωB97M-V": 10.48, "PBE0-D3(BJ)": 10.47, "r²SCAN-D4": 10.42, "B2GP-PLYP-D3(BJ)": 10.55, "CCSD(T)": 10.63}, "agreement": "They agree on its sign, and span 0.21 eV (2% of ωB97M-V's).", "of_which_eV": {"zero-point": -0.18, "spin–orbit": -0.01}, "dissociation_energy_of_AsMe2(NHtBu)⁺_into_these_in_ωB97M-V_eV": 3.04}, {"dissociative ionisation": "e⁻ + AsMe2(NHtBu) → AsMe2 + NHtBu⁺ (rearranged) + 2 e⁻", "eV": {"ωB97M-V": 7.63, "PBE0-D3(BJ)": 7.55, "r²SCAN-D4": 7.51, "B2GP-PLYP-D3(BJ)": 7.64, "CCSD(T)": 7.81}, "agreement": "They agree on its sign, and span 0.30 eV (4% of ωB97M-V's).", "of_which_eV": {"zero-point": -0.04, "spin–orbit": 0.0}, "dissociation_energy_of_AsMe2(NHtBu)⁺_into_these_in_ωB97M-V_eV": 0.18}, {"dissociative attachment": "e⁻ + AsMe2(NHtBu) → AsMe2⁻ + NHtBu", "eV": {"ωB97M-V": 2.08, "PBE0-D3(BJ)": 2.04, "r²SCAN-D4": 1.9, "B2GP-PLYP-D3(BJ)": 2.12, "CCSD(T)": 2.07}, "agreement": "They agree on its sign, and span 0.22 eV (11% of ωB97M-V's).", "of_which_eV": {"zero-point": -0.19, "spin–orbit": 0.0}}, {"dissociative attachment": "e⁻ + AsMe2(NHtBu) → AsMe2 + NHtBu⁻", "eV": {"ωB97M-V": 1.98, "PBE0-D3(BJ)": 2.0, "r²SCAN-D4": 1.84, "B2GP-PLYP-D3(BJ)": 1.99, "CCSD(T)": 1.96}, "agreement": "They agree on its sign, and span 0.16 eV (8% of ωB97M-V's).", "of_which_eV": {"zero-point": -0.21, "spin–orbit": 0.0}}, {"ion pair": "e⁻ + AsMe2(NHtBu) → AsMe2⁻ + NHtBu⁺ (rearranged) + e⁻", "eV": {"ωB97M-V": 6.99, "PBE0-D3(BJ)": 6.98, "r²SCAN-D4": 6.94, "B2GP-PLYP-D3(BJ)": 7.04, "CCSD(T)": 7.1}, "agreement": "They agree on its sign, and span 0.16 eV (2% of ωB97M-V's).", "of_which_eV": {"zero-point": -0.08, "spin–orbit": 0.0}}]}], "notes": ["In ωB97M-V the lowest dissociative ionisation here is e⁻ + AsMe2(NHtBu) → AsMe2 + NHtBu⁺ (rearranged) + 2 e⁻, at 7.63 eV. It's the lowest in the other methods too.", "Of the thresholds given, the lowest whose ion keeps its own bonds is e⁻ + AsMe2(NHtBu) → AsMe(NHtBu)⁺ + CH3 + 2 e⁻, at 8.92 eV.", "In ωB97M-V the lowest dissociative attachment here is e⁻ + AsMe2(NHtBu) → AsMe(NHtBu)⁻ + CH3, at 1.95 eV. It's the lowest in the other methods too."]}, "structures": [{"species": "AsMe2(NHtBu)", "spin": "singlet", "in_ωB97X-D3(BJ)": {"parts": [{"part": "As", "count": 1, "Hirshfeld_charge_e": 0.22}, {"part": "Me", "count": 1, "distances_Å": {"As–C": 1.95}, "Hirshfeld_charge_e": -0.05}, {"part": "Me", "count": 1, "distances_Å": {"As–C": 1.962}, "Hirshfeld_charge_e": -0.07}, {"part": "NHtBu", "count": 1, "distances_Å": {"As–N": 1.851}, "Hirshfeld_charge_e": -0.11}], "angles_degrees": {"C–As–C": [96], "C–As–N": [96, 101]}, "zero_point_energy_eV": 5.818, "atoms_Å": "As 0.000 0.000 0.000; C -0.152 -0.405 1.902; H 0.520 0.252 2.475; H -1.185 -0.258 2.251; H 0.139 -1.451 2.071; C -0.812 1.783 0.102; H -0.142 2.459 0.655; H -1.783 1.744 0.620; H -0.959 2.187 -0.910; C -0.449 -2.310 -2.336; C -1.609 -1.389 -1.943; C -1.635 -0.159 -2.866; C -2.933 -2.152 -2.065; N -1.455 -1.017 -0.524; H 0.518 -1.793 -2.239; H -0.554 -2.642 -3.382; H -0.430 -3.196 -1.684; H -2.445 0.529 -2.575; H -0.681 0.391 -2.811; H -1.793 -0.449 -3.918; H -3.783 -1.508 -1.783; H -3.098 -2.491 -3.100; H -2.931 -3.031 -1.403; H -2.323 -0.642 -0.157"}}, {"species": "AsMe2(NHtBu)⁺", "spin": "doublet", "⟨S²⟩_in_ωB97M-V": 0.76, "starts_relaxed": {"by the learned potential": 26, "by DFT": 3}, "in_ωB97X-D3(BJ)": {"parts": [{"part": "As", "count": 1, "Hirshfeld_charge_e": 0.47, "Hirshfeld_spin": 0.44}, {"part": "Me", "count": 1, "distances_Å": {"As–C": 1.931}, "Hirshfeld_charge_e": 0.12, "Hirshfeld_spin": 0.1}, {"part": "Me", "count": 1, "distances_Å": {"As–C": 1.923}, "Hirshfeld_charge_e": 0.11, "Hirshfeld_spin": 0.06}, {"part": "NHtBu", "count": 1, "distances_Å": {"As–N": 1.787}, "Hirshfeld_charge_e": 0.3, "Hirshfeld_spin": 0.39}], "angles_degrees": {"C–As–C": [106], "C–As–N": [102, 110]}, "zero_point_energy_eV": 5.841, "atoms_Å": "As 0.000 0.000 0.000; C -0.066 1.078 -1.601; H 0.213 0.493 -2.484; H 0.659 1.891 -1.449; H -1.080 1.489 -1.704; C -0.197 1.224 1.470; H 0.706 1.849 1.518; H -0.294 0.664 2.410; H -1.080 1.857 1.304; C -3.417 -2.166 -0.722; C -1.883 -2.139 -0.728; C -1.312 -3.416 -0.098; C -1.346 -1.944 -2.142; N -1.488 -0.984 0.122; H -3.810 -2.277 0.301; H -3.772 -3.023 -1.312; H -3.832 -1.246 -1.160; H -1.628 -4.294 -0.681; H -0.211 -3.389 -0.082; H -1.675 -3.549 0.933; H -1.655 -2.793 -2.767; H -1.743 -1.028 -2.604; H -0.243 -1.920 -2.158; H -1.799 -1.097 1.084"}}], "run_times": ["ωB97X-D3(BJ) relaxations of a neutral species, with its vibrations, and its single points in four functionals and with spin–orbit coupling, and its ions at that structure, its Hartree–Fock orbitals and its dipole in small fields, in PySCF, 2 runs (20 to 24 atoms): 1,209 to 1,741 s each on 8 vCPUs (AMD EPYC, Intel Xeon).", "CCSD(T) in a quadruple-zeta basis, in PySCF, 3 runs (24 atoms): 953 to 13,195 s each on 32 vCPUs (AMD EPYC, Intel Xeon).", "search over the ions' shapes, conformers and spins, with the learned potential OrbMol-v2, 5 runs (4 to 24 atoms): 24 to 140 s each on 4 vCPUs (AMD EPYC, Intel Xeon).", "ωB97X-D3(BJ) relaxations of a cation, with its vibrations, and its single points in four functionals and with spin–orbit coupling, in PySCF, 2 runs (20 to 24 atoms): 856 to 1,542 s each on 8 vCPUs (AMD EPYC).", "ωB97X-D3(BJ) relaxations of an anion, in PySCF (24 atoms): 663 s on 8 vCPUs (AMD EPYC).", "search over shapes, conformers and spins, with the learned potential OrbMol-v2 (20 atoms): 51 s on 4 vCPUs (AMD EPYC).", "CCSD(T) in a quadruple-zeta basis, in PySCF, 6 runs (20 atoms): 554 to 4,871 s each on 16 vCPUs (AMD EPYC, Intel Xeon).", "ωB97X-D3(BJ) relaxations of an anion, with its vibrations, and its single points in four functionals and with spin–orbit coupling, in PySCF (20 atoms): 1,067 s on 8 vCPUs (AMD EPYC).", "ωB97X-D3(BJ) relaxations of a neutral species, with its vibrations, and its single points in four functionals and with spin–orbit coupling, and its ions at that structure, its Hartree–Fock orbitals and its dipole in small fields, in PySCF, 3 runs (4 to 15 atoms): 35 to 925 s each on 4 vCPUs (AMD EPYC).", "CCSD(T) in a quadruple-zeta basis, in PySCF, 6 runs (4 to 9 atoms): 9 to 266 s each on 4 vCPUs (AMD EPYC, Intel Xeon).", "ωB97X-D3(BJ) relaxations of a cation, with its vibrations, and its single points in four functionals and with spin–orbit coupling, in PySCF, 3 runs (4 to 15 atoms): 17 to 662 s each on 4 vCPUs (AMD EPYC).", "ωB97X-D3(BJ) relaxations of an anion, with its vibrations, and its single points in four functionals and with spin–orbit coupling, in PySCF, 3 runs (4 to 15 atoms): 29 to 408 s each on 4 vCPUs (AMD EPYC).", "CCSD(T) in a quadruple-zeta basis, in PySCF, 6 runs (15 atoms): 171 to 1,075 s each on 8 vCPUs (AMD EPYC)."]}